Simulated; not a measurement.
{"formula": "Pt4GaAl", "space_group": "Cmcm", "property": "orbital make-up of the electronic states", "method": {"name": "r²SCAN, with Löwdin's projections of the states", "program": "our DFT code", "known_error": "In our tests on 61 crystals, our DFT code and VASP agreed within 0.05 eV on a centre and 1 point on a share nine times in ten, but another choice of orbitals often changes a share by 10 to 60% of itself, and typically moves a centre by 0.1 eV, or by 0.3 for an early metal's d and 0.7 for a metal's p."}, "notes": ["Our DFT code projects the states on free atoms' orbitals, made orthogonal by Löwdin's method, and our own script averages over energy, so counts and shares are approximate.", "A shell's centre is the mean energy of the middle 80% of its filled states, over all its element's atoms, and its marks are the means around their 10% and 90% points. Its count includes its share of the bonds, so a formally empty shell has one too.", "Energies are from the Fermi level, and states are counted down to −12 eV, or −17 for Ga 4s, Ga 4p and Al 3p. A shell may have gaps between its marks, so its centre is a mean and needn't be a level. Weight in a distant band can pull a mark far out, and the centre too.", "Densities of states are of both spins, and are converged to about 5%, except beside narrow peaks and in dips. Those at the Fermi level are averaged over about 0.1 eV, so beside a steep edge they take in its tail.", "The rest of the states lies in shells that aren't named, such as most elements' outer s, or in no orbital, as between the atoms. Most metals' empty p shells aren't projected on, so their neighbours' counts and shares take in part of that weight.", "These states are calculated without spin–orbit coupling, which would split Pt 5d."], "values": {"filled_shells": {"Pt 5d": {"electrons_per_atom": 9.0, "centre_eV": -3.7, "lower_mark_eV": -6.2, "upper_mark_eV": -1.4}, "Ga 4s": {"electrons_per_atom": 1.2, "centre_eV": -7.65, "lower_mark_eV": -10.2, "upper_mark_eV": -1.7}, "Ga 4p": {"electrons_per_atom": 2.1, "centre_eV": -5.08, "lower_mark_eV": -8.4, "upper_mark_eV": -1.7}, "Al 3p": {"electrons_per_atom": 2.1, "centre_eV": -4.88, "lower_mark_eV": -8.4, "upper_mark_eV": -1.4}}, "states_at_the_fermi_level_per_eV_per_atom": 0.37, "mean_states_per_eV_per_atom_in_ranges_from_the_fermi_level": {"−1.5 to 0 eV": 0.52, "−0.3 to 0 eV": 0.34, "0 to 0.3 eV": 0.34, "0 to 1.5 eV": 0.32}, "shares_at_the_fermi_level_percent": {"Pt 5d": 65, "Ga 4p": 9, "Al 3p": 8, "Ga 4s": 4, "the rest": 14}, "states_at_the_fermi_level_per_eV_per_atom_of_its_element": {"Pt 5d": 0.36, "Ga 4s": 0.084, "Ga 4p": 0.2, "Al 3p": 0.17}}, "structure": {"cell": {"a": 3.862, "b": 12.404, "c": 7.48}, "sites": [["Pt", "4a", 0, 0, 0], ["Pt", "4c", 0, 0.1561, 0.25], ["Pt", "8f", 0, 0.3373, 0.0361], ["Ga", "4c", 0, 0.5098, 0.25], ["Al", "4c", 0, 0.8033, 0.25]], "relaxed_in": "r²SCAN", "starting_structure": "a calculated one from the Alexandria database"}, "ground_state": {"method": "r²SCAN", "program": "our DFT code", "energy_above_hull_meV_per_atom": 59, "magnetic_order": "none"}, "notes_on_the_results": {"notes": ["Within 1.5 eV of the Fermi level the density of states, per eV and atom and averaged over about 0.1 eV, is highest (1.03) at the lower end of that range. Within 1.5 eV of the Fermi level it is lowest (0.25) at +1.40 eV."]}, "run_times": {"this_property": ["Our DFT code, r²SCAN single point with density of states (12 atoms, 500 k-points, 2,916-point k-mesh for the density of states): 72 s on 16 vCPUs (Intel Xeon)."]}}